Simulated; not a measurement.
{"formula": "Ca2CuZn", "space_group": "P4/mmm", "property": "electric field gradients and quadrupole couplings", "method": {"name": "r²SCAN", "program": "dft", "known_error": "In our tests on 74 crystals, 83 quadrupole couplings of various elements lay typically 10% from the measured ones, and within 25% four times in five, though small ones can be far off."}, "notes": ["The gradients are for atoms at rest. Vzz is the tensor's principal value of largest size. A coupling is the size of eQVzz/h, for the isotope's tabulated quadrupole moment Q (Stone, IAEA, INDC(NDS)-0833, 2021)."], "caution": "Some of these results are doubtful; see the notes after them.", "values": {"sites": {"Ca": {"Vzz_1e21_V_per_m2": 0.0}, "Cu": {"Vzz_1e21_V_per_m2": -0.92, "asymmetry": 0.0, "Vzz_axis": "along c", "isotope": "63Cu", "quadrupole_coupling_size_MHz": 4.91, "highest_NQR_line_MHz": 2.45}, "Zn": {"Vzz_1e21_V_per_m2": 0.28, "asymmetry": 0.0, "isotope": "67Zn", "quadrupole_coupling_size_MHz": 0.814, "highest_NQR_line_MHz": 0.244}}}, "structure": {"cell": {"a": 3.584, "c": 7.225}, "sites": [["Ca", "2g", 0, 0, 0.2428], ["Cu", "1c", 0.5, 0.5, 0], ["Zn", "1d", 0.5, 0.5, 0.5]], "relaxed_in": "r²SCAN", "starting_structure": "a calculated one from the Alexandria database"}, "ground_state": {"method": "r²SCAN", "program": "dft", "energy_above_hull_meV_per_atom": 81, "magnetic_order": "none"}, "notes_on_the_results": {"notes": ["By Löwdin's projections, Cu's d orbitals hold 9.79 electrons, and dxy + dx²−y² − (dxz + dyz)/2 − dz² is 0.00, with z along the axis of Vzz. These counts move charge from anions to cations, so they compare only between sites with like neighbours, and to about 0.03 electron. A positive imbalance makes Vzz more positive, but uneven p orbitals, which aren't counted, often outweigh it.", "At Ca, Vzz is under 0.005 in size, and is counted as zero.", "At Zn, a coarser mesh of k-points may change the gradient by up to a quarter, or by 0.04 × 10²¹ V/m² where it is small.", "The remaining notes are on the crystal's structure and ground state.", "Another structure of this formula, one from OQMD in space group Amm2, lies 76 meV per atom below the crystal."]}, "run_times": {"this_property": ["r²SCAN single point with electric field gradients (4 atoms, 10,648 k-points): 19 s on 16 vCPUs (Intel Xeon).", "r²SCAN single point with electric field gradients (4 atoms, 4,096 k-points): 26 s on 4 vCPUs (Intel Xeon).", "r²SCAN single point (4 atoms, 2,366 k-points): 28 s on 4 vCPUs (Intel Xeon).", "Together these used 8.7 vCPU-minutes."]}}